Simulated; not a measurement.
{"formula": "Zr2CoGe2", "space_group": "C2/m", "property": "magnetic moments under pressure", "method": {"name": "r²SCAN, from cells of slightly less and more volume with the shape and atoms relaxed, at 0 K", "program": "dft", "known_error": "In our tests of r²SCAN on three strongly magnetic metals, the net moment's fall with pressure was within 12% of the measured one in two of them, but three times too small in YFe₂, and in 29 crystals whose d ln m/d ln V was 1 or more, another meta-GGA found no magnetic order in half, and typically differed by a factor of two in the rest."}, "notes": ["The remaining notes are on the crystal's structure and ground state.", "r²SCAN puts the magnetic metals Cr, Fe and Co too low in energy beside many of their compounds, so one that has been made can seem unstable, most of all where that element is among its competing phases.", "r²SCAN can give a metal moments that are too large, or that the real one lacks, and can choose the wrong order."], "values": {"log_moment_slope_with_log_volume": 1.98, "hydrostatic_bulk_modulus_GPa": 146}, "structure": {"cell": {"a": 9.978, "b": 3.997, "c": 9.621, "beta": 118.28}, "sites": [["Zr", "4i", -0.0026, 0, 0.1716], ["Zr", "4i", 0.1853, 0, 0.5995], ["Co", "4i", 0.2779, 0, 0.1293], ["Ge", "4i", 0.352, 0, 0.925], ["Ge", "4i", 0.4816, 0, 0.6247]], "relaxed_in": "r²SCAN", "starting_structure": "a calculated one, made by putting other elements into a structure from the Materials Project or the Crystallography Open Database and relaxing it with the learned potential PET-OMat"}, "ground_state": {"method": "r²SCAN", "program": "dft", "energy_above_hull_meV_per_atom": 3, "magnetic_order": "antiferromagnetic"}, "notes_on_the_results": {"notes": ["With 2% less and more volume (steps of 0.02 in ln V), and the shape and atoms relaxed, in the same magnetic order, the pressure changes by +3.06 and −2.80 GPa, which is a bulk modulus of 146 GPa. Each 1% of volume changes a by 0.34%, b by 0.32% and c by 0.36%, and the angles too.", "The integral of the spin density's size, which is 0.30 μB per atom, changes by −3.98% when squeezed and by +3.94% when stretched, so d ln m/d ln V is 1.98."]}, "run_times": {"this_property": ["r²SCAN relaxation in a fixed cell, 7 runs (20 atoms, 270 k-points, spin-polarised): from 92 s (2 steps) to 2.8 min (4 steps) on 16 vCPUs (AMD EPYC), summing to 15 min."]}}